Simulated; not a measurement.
{"formula": "Y2Pt4CuAl3", "space_group": "P-4m2", "property": "Bader charges", "method": {"name": "r²SCAN, with Bader's analysis of the density", "program": "our DFT code", "known_error": "In our tests on over 100 crystals, our DFT code's and VASP's mean charges of an element differed by 0.01 e in the median, and by about 0.3 e at most, in perchlorates, where our DFT code's match a calculation with all the electrons."}, "notes": ["Sites are numbered by element in the order of the structure's list, and are given only where an element's atoms differ by 0.05 e or more.", "A Bader charge is not an oxidation state: in a salt it's usually smaller, and in an alloy it also counts how the atoms share the space.", "Our own script averages the atoms' charges, and gives any maximum of the density on a bond between two like atoms of a non-metal or metalloid to those atoms.", "Electrons between the atoms, as in an electride, count as an atom's unless the density has a maximum there.", "The values leave out spin–orbit coupling."], "values": {"mean_charges_e": {"Y": 1.84, "Pt": -2.31, "Cu": -0.03, "Al": 1.87}, "charges_of_unlike_sites_e": {"Pt1": -1.97, "Pt2": -1.98, "Pt3": -2.66, "Al1": 1.77, "Al2": 1.92}, "mean_basin_volumes_Å3": {"Y": 15.2, "Pt": 28.5, "Cu": 13.9, "Al": 6.9}}, "structure": {"cell": {"a": 4.072, "c": 10.805}, "sites": [["Y", "2g", 0, 0.5, 0.2571], ["Pt", "1a", 0, 0, 0], ["Pt", "1b", 0.5, 0.5, 0], ["Pt", "2g", 0, 0.5, 0.6426], ["Cu", "1c", 0.5, 0.5, 0.5], ["Al", "1d", 0, 0, 0.5], ["Al", "2g", 0, 0.5, 0.8687]], "relaxed_in": "r²SCAN", "starting_structure": "a calculated one from the Alexandria database"}, "ground_state": {"method": "r²SCAN", "program": "our DFT code", "energy_above_hull_meV_per_atom": 53, "magnetic_order": "none"}, "run_times": {"this_property": ["Our DFT code, r²SCAN single point with Bader charges (10 atoms, 486 k-points): 42 s on 4 vCPUs (AMD EPYC)."]}}